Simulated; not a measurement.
{"formula": "Sr2CrSbO6", "space_group": "Fm-3m", "property": "band gap", "method": {"name": "HSE06, without phonons or spin–orbit coupling, but for the values that name the coupling", "program": "dft", "known_error": "In our tests on 44 magnetic insulators of 3d metals, HSE06 missed the measured gap, mostly an edge of absorption, by 0.7 eV on average, and was usually too wide."}, "notes": ["Whether the gap is direct is judged in the zone of the magnetic cell, which is twice as large as the crystal's primitive cell and folds its bands.", "Excitations within a partly filled d shell can absorb light far below this gap.", "That is with the moments along c, and is only an estimate, since a magnet's band edges may be other states in the two methods.", "The remaining notes are on the crystal's structure and ground state.", "r²SCAN+U can choose the wrong magnetic order, or give one to a crystal that really has none."], "caution": "The crystal's structure or ground state is in some doubt; see the notes after the results.", "structure": {"cell": {"a": 7.888}, "sites": [["Sr", "8c", 0.25, 0.25, 0.25], ["Cr", "4a", 0, 0, 0], ["Sb", "4b", 0.5, 0.5, 0.5], ["O", "24e", 0.2512, 0, 0]], "relaxed_in": "r²SCAN+U (U = 1 eV on Cr)", "starting_structure": "a calculated one from the Materials Project"}, "values": {"band_gap_eV": 3.19, "gap_type": "direct", "least_direct_gap_eV": 3.19, "band_gap_with_spin_orbit_eV": 3.19, "sizes_of_the_largest_moments_within_atomic_spheres_μB": {"Cr": 2.44}}, "measured": ["Measured on Sr2CrSbO6 (P-1): ordered moment 2.368 μB (for Cr, 2 K, neutron powder diffraction)."], "ground_state": {"method": "r²SCAN+U", "program": "dft", "energy_above_hull_meV_per_atom": 8, "band_gap_eV": 1.83, "band_gap_with_spin_orbit_eV": 1.83, "magnetic_order": "antiferromagnetic"}, "notes_on_the_results": {"notes": ["Spin–orbit coupling doesn't change the gap in r²SCAN+U on this structure, and so is taken not to change HSE06's.", "The remaining notes are on the crystal's structure and ground state.", "The crystal lies 8 meV per atom above another structure of this formula, one from the Materials Project in space group C2/m.", "In rougher runs, whose k-points may differ, another magnetic order lies only 1.3 meV per Cr above the one that is given, and has a gap in r²SCAN+U that is about 0.3 eV wider."]}, "run_times": {"this_property": ["HSE06 single point with band energies (20 atoms, 32 k-points, bands at 1 k-point, spin-polarised): 24 s on 16 vCPUs (AMD EPYC)."]}}